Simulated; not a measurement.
{"formula": "YSeI", "space_group": "Pmmn", "property": "orbital make-up of the electronic states", "method": {"name": "r²SCAN+rVV10, with Löwdin's projections of the states", "program": "our DFT code", "known_error": "In our tests on 61 crystals, our DFT code and VASP agreed within 0.05 eV on a centre and 1 point on a share nine times in ten, but another choice of orbitals often changes a share by 10 to 60% of itself, and typically moves a centre by 0.1 eV, or by 0.3 for an early metal's d and 0.7 for a metal's p."}, "notes": ["Our DFT code projects the states on free atoms' orbitals, made orthogonal by Löwdin's method, and our own script averages over energy, so counts and shares are approximate.", "A shell's centre is the mean energy of the middle 80% of its filled states, over all its element's atoms, and its marks are the means around their 10% and 90% points. Its count includes its share of the bonds, so a formally empty shell has one too.", "Energies are from the valence-band top, and states are counted down to −17 eV. A shell may have gaps between its marks, so its centre is a mean and needn't be a level. Weight in a distant band can pull a mark far out, and the centre too.", "The shares of the highest filled and the lowest empty state are means over any states that are degenerate with them. Those within 0.3 eV can differ, since a flatter band nearby can outweigh that state.", "The rest of the states lies in shells that aren't named, such as most elements' outer s, or in no orbital, as between the atoms. Most metals' empty p shells aren't projected on, so their neighbours' counts and shares take in part of that weight.", "The d shell of Y is wide enough to take in part of the neighbours' states, so its weight in the filled states can be too high.", "These states are calculated without spin–orbit coupling, which would split I 5p and Se 4p.", "The remaining notes are on the crystal's structure and ground state.", "The gap in r²SCAN+rVV10 is typically 20 to 30% too narrow, by our tests.", "With spin–orbit coupling a gap in r²SCAN+rVV10 is usually too narrow, so it needn't be nearer the real one than the gap without."], "values": {"filled_shells": {"Y 4d": {"electrons_per_atom": 1.8, "centre_eV": null, "lower_mark_eV": null, "upper_mark_eV": -1.0}, "Se 4p": {"electrons_per_atom": 4.7, "centre_eV": -1.72, "lower_mark_eV": -3.0, "upper_mark_eV": -0.6}, "I 5p": {"electrons_per_atom": 5.3, "centre_eV": -1.47, "lower_mark_eV": -2.6, "upper_mark_eV": -0.5}}, "shares_within_0.3_eV_of_the_valence_band_top_percent": {"I 5p": 55, "Se 4p": 40, "Y 4d": 4, "the rest": 1}, "shares_within_0.3_eV_of_the_conduction_band_bottom_percent": {"Y 4d": 80, "Se 4p": 7, "I 5p": 6, "the rest": 6}, "shares_of_the_highest_filled_state_percent": {"I 5p": 69, "Se 4p": 28, "Y 4d": 2, "the rest": 1}, "shares_of_the_lowest_empty_state_percent": {"Y 4d": 78, "Se 4p": 10, "I 5p": 1, "the rest": 11}}, "structure": {"origin_choice": 2, "cell": {"a": 4.224, "b": 5.634, "c": 8.855}, "sites": [["Y", "2a", 0.25, 0.25, 0.1267], ["Se", "2b", 0.25, 0.75, 0.0911], ["I", "2b", 0.25, 0.75, 0.628]], "relaxed_in": "r²SCAN+rVV10", "starting_structure": "a calculated one, made by putting other elements into a structure from the Materials Project or the Crystallography Open Database and relaxing it with the learned potential PET-OMat"}, "ground_state": {"method": "r²SCAN+rVV10", "program": "our DFT code", "energy_above_hull_meV_per_atom": 0, "magnetic_order": "none"}, "notes_on_the_results": {"notes": ["Part of Y 4d lies far down, among the s bands, which pull its lower mark down to −10.3 eV, and can pull its centre too, which comes out at −2.64 eV, so neither is given as a value."]}, "run_times": {"this_property": ["Our DFT code, r²SCAN+rVV10 single point with density of states (6 atoms, 90 k-points, 910-point k-mesh for the density of states): 37 s on 16 vCPUs (Intel Xeon)."]}}